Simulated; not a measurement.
{"material": "Rh2Si", "structure_type": "space group Pnma", "space_group": "Pnma (62)", "method": "Plane-wave PAW DFT, on a perfect, fully ordered crystal. r²SCAN, PBEsol and RPBE each relaxed it at 0 K within its space group, and searched its primitive cell for a lower electronic or magnetic state. Each keeps its own lattice. The main method is r²SCAN, whose lattice and moments any further method takes, with no such search. Spin–orbit coupling is left out unless it's named. The linearised Boltzmann equation was solved with harmonic phonons and their couplings from density-functional perturbation theory. It leaves out thermal expansion, anharmonicity, defects, and scattering by other electrons or by spins. A mean resistivity is that of the mean conductivity. A mean free path is the Fermi surface's ρλ over the resistivity, unless it's weighted by the current.", "lab_check": "This method missed its lab check. At room temperature the main method differed from the measured phonon-limited resistivities of 10 compounds by a factor of 1.6 on average (7 too low). Studies of one compound can differ by 70%. It differed from 16 less certain values, most of which include defects' resistance, by a factor of 1.9 on average (15 too low).", "conventional_cell_by_method": {"r²SCAN": {"a_A": 5.4601, "b_A": 3.9227, "c_A": 7.3621}, "PBEsol": {"a_A": 5.3588, "b_A": 3.9233, "c_A": 7.3951}, "RPBE": {"a_A": 5.5297, "b_A": 3.9773, "c_A": 7.4527}}, "primitive_cell_in_r²SCAN": {"vectors_A": [[5.4601, 0.0, 0.0], [0.0, 3.9227, 0.0], [0.0, 0.0, 7.3621]], "fractional_sites": [["Si", 0.7764, 0.25, 0.3936], ["Si", 0.2236, 0.75, 0.6064], ["Si", 0.2764, 0.25, 0.1064], ["Si", 0.7236, 0.75, 0.8936], ["Rh", 0.0265, 0.75, 0.3041], ["Rh", 0.9735, 0.25, 0.6959], ["Rh", 0.5265, 0.75, 0.1959], ["Rh", 0.4735, 0.25, 0.8041], ["Rh", 0.3414, 0.25, 0.43], ["Rh", 0.6586, 0.75, 0.57], ["Rh", 0.8414, 0.25, 0.07], ["Rh", 0.1586, 0.75, 0.93]]}, "doubts": ["Some of these results are doubtful; see the notes after them."], "by_method": {"r²SCAN": {"resistivity_uohm_cm": {"295 K": {"along a": 59.9, "along b": 63.7, "along c": 42.3, "mean": 53.5}, "373 K": {"along a": 74.8, "along b": 80.3, "along c": 53.0, "mean": 67.1}, "673 K": {"along a": 126.0, "along b": 137.0, "along c": 88.0, "mean": 113.0}}, "at_295_K": {"mean_free_path_nm": {"along a": 2.56, "along b": 2.5, "along c": 2.68}, "current_weighted_mean_free_path_nm": {"along a": 3.07, "along b": 3.09, "along c": 3.13}}, "on_the_0_K_Fermi_surface": {"electron_phonon_coupling": 0.502, "transport_coupling": {"along a": 0.511, "along b": 0.5, "along c": 0.502}, "log_mean_phonon_meV": 17.2, "squared_plasma_energy_eV2": {"along a": 8.76, "along b": 8.26, "along c": 12.4}}}, "PBEsol": {"resistivity_uohm_cm": {"295 K": {"along a": 43.7, "along b": 55.1, "along c": 39.0, "mean": 45.0}, "373 K": {"along a": 55.8, "along b": 70.1, "along c": 49.5, "mean": 57.3}, "673 K": {"along a": 98.5, "along b": 123.0, "along c": 84.8, "mean": 99.8}}, "at_295_K": {"mean_free_path_nm": {"along a": 2.95, "along b": 2.71, "along c": 3.0}, "current_weighted_mean_free_path_nm": {"along a": 3.46, "along b": 3.33, "along c": 3.57}}, "on_the_0_K_Fermi_surface": {"electron_phonon_coupling": 0.433, "transport_coupling": {"along a": 0.431, "along b": 0.435, "along c": 0.428}, "log_mean_phonon_meV": 18.2, "squared_plasma_energy_eV2": {"along a": 11.0, "along b": 8.84, "along c": 12.0}}}, "RPBE": {"resistivity_uohm_cm": {"295 K": {"along a": 64.4, "along b": 70.8, "along c": 45.2, "mean": 57.9}, "373 K": {"along a": 80.0, "along b": 88.7, "along c": 56.1, "mean": 72.1}, "673 K": {"along a": 133.0, "along b": 150.0, "along c": 92.1, "mean": 120.0}}, "at_295_K": {"mean_free_path_nm": {"along a": 2.37, "along b": 2.31, "along c": 2.49}, "current_weighted_mean_free_path_nm": {"along a": 2.88, "along b": 2.89, "along c": 2.95}}, "on_the_0_K_Fermi_surface": {"electron_phonon_coupling": 0.499, "transport_coupling": {"along a": 0.505, "along b": 0.497, "along c": 0.499}, "log_mean_phonon_meV": 16.4, "squared_plasma_energy_eV2": {"along a": 7.88, "along b": 7.29, "along c": 11.2}}}, "r²SCAN with spin–orbit coupling": {"resistivity_uohm_cm": {"295 K": {"along a": 66.5, "along b": 70.6, "along c": 50.8, "mean": 61.4}, "373 K": {"along a": 83.3, "along b": 89.3, "along c": 63.4, "mean": 77.0}, "673 K": {"along a": 140.0, "along b": 152.0, "along c": 104.0, "mean": 128.0}}, "at_295_K": {"mean_free_path_nm": {"along a": 2.45, "along b": 2.33, "along c": 2.44}, "current_weighted_mean_free_path_nm": {"along a": 2.93, "along b": 2.88, "along c": 2.85}}, "on_the_0_K_Fermi_surface": {"electron_phonon_coupling": 0.505, "transport_coupling": {"along a": 0.514, "along b": 0.5, "along c": 0.509}, "log_mean_phonon_meV": 17.2, "squared_plasma_energy_eV2": {"along a": 7.88, "along b": 7.42, "along c": 10.3}}}}, "mean_resistivity_at_295_K": {"range_across_methods_as_percent_of_their_mean": 30.0, "over_copper's_in_the_same_functional": {"r²SCAN": 32.3, "PBEsol": 27.8, "RPBE": 31.1, "r²SCAN with spin–orbit coupling": 37.0}}, "convergence_in_r²SCAN_at_295_K": {"meshes": {"electrons": [12, 16, 8], "phonons": [3, 4, 2], "scattering": [12, 16, 8]}, "compared_with": "only a scattering mesh of half the divisions", "largest_change_of_the_resistivity_along_an_axis_percent": -1.2}, "notes_on_the_results": {"doubts": ["By 673 K its mean free path is as short as 1.2 nm, or a few atomic spacings, where the Boltzmann equation is unreliable."]}, "run_times": ["r²SCAN relaxation of the crystal, with a search for lower electronic states, in the DFT code (12 atoms): 166 s on 16 vCPUs (AMD EPYC).", "PBEsol relaxation of the crystal, with a search for lower electronic states, in the DFT code (12 atoms): 95 s on 32 vCPUs (AMD EPYC).", "RPBE relaxation of the crystal, with a search for lower electronic states, in the DFT code (12 atoms): 81 s on 32 vCPUs (AMD EPYC).", "r²SCAN phonons and phonon-limited resistivity, in the DFT code, 2 runs (12 atoms): 3,141 to 5,017 s each on 32 vCPUs (AMD EPYC).", "PBEsol phonons and phonon-limited resistivity, in the DFT code, 2 runs (12 atoms): 1,928 to 2,035 s each on 32 vCPUs (AMD EPYC).", "RPBE phonons and phonon-limited resistivity, in the DFT code, 2 runs (12 atoms): 2,224 to 2,894 s each on 32 vCPUs (AMD EPYC).", "phonons and phonon-limited resistivity in the DFT code, with no result as it passed its time limit, 2 runs: 18,004 s each on 32 vCPUs (AMD EPYC).", "r²SCAN with spin–orbit coupling phonons and phonon-limited resistivity, in the DFT code, 2 runs (12 atoms): 941 to 1,314 s each on one H200."]}